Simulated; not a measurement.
{"formula": "CoGa2Se4", "space_group": "I-4", "property": "piezoelectric response", "method": {"name": "r²SCAN, from the Berry phases and stresses of strained cells, the Born charges and the vibrations at Γ, at 0 K, with those charges from Berry phases, and with the electronic permittivity in PBEsol+U (U = 3.32 eV on Co), in its magnetic order and averaged over that order's domains", "program": "dft", "known_error": "In our tests of r²SCAN on three crystals like wurtzite, d₃₃ was 2 to 20% from the measured one, and a soft crystal's coefficients, or those whose electrons' and atoms' parts largely cancel, can be much further off; none of those tests was on a magnet."}, "notes": ["The coefficients are the independent ones of one structural domain, in Voigt's notation, with x along a and y in the plane of a and b. e is for a held strain, and d for a free crystal. Both change sign in the inverted crystal.", "The remaining notes are on the crystal's structure and ground state.", "r²SCAN can choose the wrong magnetic order, or give one to a crystal that really has none."], "caution": "Some of these results are doubtful; see the notes after them.", "values": {"largest_longitudinal_e_C_per_m2": 0.1, "largest_longitudinal_d_pC_per_N": 1.5, "largest_shear_d_pC_per_N": 2.9, "size_of_hydrostatic_d_pC_per_N": 0.0, "largest_longitudinal_g_mV_m_per_N": 15.3, "largest_thickness_coupling_k2_percent": 0.1, "largest_shear_thickness_coupling_k2_percent": 0.3, "largest_clamped_film_e31f_C_per_m2": 0.11, "largest_harvesting_figure_GPa": 0.13, "e_C_per_m2": {"e14": 0.06, "e15": 0.08, "e31": 0.04, "e36": 0.02}, "d_pC_per_N": {"d14": 1.8, "d15": 2.3, "d31": 1.1, "d36": 0.5}, "elastic_constants_GPa": {"C11": 63.9, "C12": 31.7, "C13": 33.6, "C33": 69.4, "C44": 36.6, "C66": 37.5, "C16": 0.1}}, "structure": {"cell": {"a": 5.534, "c": 10.927}, "sites": [["Co", "2a", 0, 0, 0], ["Ga", "2b", 0, 0, 0.5], ["Ga", "2c", 0, 0.5, 0.25], ["Se", "8g", 0.2387, 0.2596, 0.8698]], "relaxed_in": "r²SCAN", "starting_structure": "a calculated one from the Alexandria database"}, "ground_state": {"method": "r²SCAN", "program": "dft", "energy_above_hull_meV_per_atom": 0, "magnetic_order": "antiferromagnetic"}, "notes_on_the_results": {"notes": ["Those differ slightly, which adds to the error of any difference between the runs, and can by itself fail a check.", "Perturbation theory here doesn't take r²SCAN with spin, so the electronic permittivity, on which k² and g rest in part, is PBEsol+U's. HSE06 gave no electronic permittivity. The response to a field didn't converge with the k-points of our usual mesh, and no finer one was run. So PBEsol stood in for HSE06, with a U of 3.32 eV on Co. In our tests PBEsol+U's value was 8 to 34% above HSE06's in seven magnets, and 81% in one with a narrow gap, so it doesn't compare well with another crystal's in HSE06.", "The longitudinal e is largest in size along (x, y, z) = (−0.25, 0.78, 0.58), at −0.10 C/m². Of that, −0.41 comes from the electrons with the atoms held, and +0.31 from the atoms' shifts.", "A plate's most nearly longitudinal thickness vibration has a coupling k² of up to 0.1%, with the plate's normal along (x, y, z) = (−0.21, 0.84, 0.51). Along it, the static permittivity with the cell held is 11.1, and the stiffness against stretching is 83 GPa. A shear thickness vibration's k² is up to 0.3%, with the normal along (x, y, z) = (−0.32, 0.95, 0.00). Its motion is along (x, y, z) = (0.00, 0.00, 1.00), with an e of 0.10 C/m² in size and a stiffness at zero field of 36.6 GPa. The static permittivity along that normal is 11.0.", "In a film that its substrate holds in the plane, the transverse coefficient e₃₁,f, which is the charge on its faces for a stretch in the plane, is up to 0.11 C/m² in size, with the film's normal along (x, y, z) = (0.31, 0.92, 0.22). With that normal, e₃₁,f is +0.11 C/m² for a stretch along (x, y, z) = (0.63, −0.37, 0.68), against −0.07 for one across that. Of the +0.11, +0.35 comes from the electrons with the atoms held, and −0.24 from the atoms' shifts, to which the vibration at 236 cm⁻¹ (51% Se and 41% Ga, by kinetic energy) gives −0.20. The harvesting figure e₃₁,f²/ε is up to 0.13 GPa, with the normal along (x, y, z) = (0.32, 0.92, 0.21), where the film's relative permittivity is 11.1.", "In size, the largest longitudinal d is 1.5 pC/N, along (x, y, z) = (−0.21, 0.79, 0.58). The largest voltage coefficient g of a plate with electrodes on its faces, which is d over the free crystal's permittivity, both along its normal, is 15.3 mV m/N, along (x, y, z) = (−0.22, 0.79, 0.57). The largest shear coefficient of any cut is 2.9 pC/N in size, with the field along (x, y, z) = (0.44, 0.90, 0.00), and the shear in the plane normal to the field. The crystal isn't polar, so an equal pressure on all sides gives no polarisation.", "The electrons' and the atoms' parts largely cancel, so e and the figures that follow from it are rough.", "For comparison, the crystal was relaxed again and calculated wholly in PBEsol, with a U of 3.32 eV on Co. Its volume there is 2.7% smaller. Its gap on the k-mesh is then 1.36 eV. That gives a largest longitudinal e of 0.10 C/m² and d of 1.7 pC/N. That relaxation, and any run in PBEsol with phonons or Berry phases, count in this record's times, but not in its values.", "The remaining notes are on the crystal's structure and ground state.", "Without a U, the gap in r²SCAN of a compound with moments on an open d shell can be several times too narrow."]}, "run_times": {"this_property": ["r²SCAN finite-difference Γ-point phonons with their ground state (14 atoms, 80 k-points, spin-polarised): 15 min on 16 vCPUs (AMD EPYC).", "r²SCAN single point with Berry-phase polarisation, 56 runs (14 atoms, spin-polarised): from 34 s (120 k-points) to 2.0 min (168 k-points) on 16 vCPUs, summing to 59 min.", "HSE06 single point (14 atoms, 32 k-points, spin-polarised): 65 s on 16 vCPUs (AMD EPYC).", "HSE06 DFPT permittivity and Born charges with their ground state (14 atoms, 32 k-points, spin-polarised): 1.8 h on 32 vCPUs (AMD EPYC).", "PBEsol+U single point, 6 runs (14 atoms, spin-polarised): from 15 s (18 k-points, light settings) to 27 s (32 k-points) on 4 vCPUs (AMD EPYC), summing to 1.9 min.", "PBEsol+U single point, 2 runs (14 atoms, 126 k-points, spin-polarised): 26 to 30 s each on 16 vCPUs (AMD EPYC).", "PBEsol+U search for the lowest filling of the orbitals, 3 runs (14 atoms, 12 k-points, spin-polarised, light settings): 26 to 30 s each on 4 vCPUs (AMD EPYC), summing to 83 s.", "PBEsol+U single point with band energies, 4 runs (14 atoms, 126 k-points, spin-polarised): from 30 s (bands at 30 k-points) to 77 s (bands at 132 k-points) on 16 vCPUs (AMD EPYC), summing to 3.7 min.", "PBEsol+U DFPT permittivity and Born charges with their ground state (14 atoms, 32 k-points, spin-polarised): 6.2 min on 16 vCPUs (AMD EPYC).", "PBEsol+U DFPT permittivity and Born charges with their ground state (14 atoms, 80 k-points, further k-points of its own for the field's response, spin-polarised): 3.2 min on 16 vCPUs (AMD EPYC).", "PBEsol+U relaxation (14 atoms, 32 k-points, spin-polarised, 5 steps): 19 s on 16 vCPUs (AMD EPYC).", "PBEsol+U DFPT Γ-point phonons, permittivity and Born charges with their ground state (14 atoms, 80 k-points, further k-points of its own for the field's response, spin-polarised): 6.1 min on 16 vCPUs (AMD EPYC).", "PBEsol+U single point with Berry-phase polarisation, 13 runs (14 atoms, 120 k-points, spin-polarised): 25 to 40 s each on 16 vCPUs (AMD EPYC), summing to 6.7 min.", "Together these used 84 vCPU-hours."]}}